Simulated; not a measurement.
{"material": "amorphous SnO₂", "defect": "Cl in place of O", "method": "These results are calculated by density functional theory, in the hybrid HSE06 unless a key names another functional. The film is modelled by 6 periodic cells, with no surface, which were chosen from 8 for a low energy and a wide gap. First the learned potential PET-MAD-S 1.6 quenched them from the melt at about 60 K/ps, with springs to keep hot anions from pairing. r²SCAN then aged each by keeping whichever of over 100 local disturbances lowered it, and r²SCAN+rVV10 relaxed it to zero stress. Plain r²SCAN then relaxed its atoms once more. Each site is a random O atom of a cell. The film only relaxes about the defect, and isn't melted or annealed with it, so an impurity that was there during growth may be bonded otherwise. Our plane-wave PAW DFT code relaxed each charge at fixed volume and spin, first in r²SCAN (500 eV) from distorted starts and from the neighbouring charges' structures, and then in HSE06 (450 eV) from the best of those, at the k-point (¼, ¼, ¼), with Γ too for the band edges. Spin–orbit coupling and zero-point motion are left out. Charged cells have Kumagai and Oba's correction, and vertical levels that of Gake et al., both in our own code, with the film's dielectric constants from perturbation theory in r²SCAN, at Γ in one to three of its cells.", "known_error": "In our tests, mostly on vacancies, H and main-group guests in oxides and nitrides, a site's thermodynamic level in HSE06 moved by 0.05 eV in VASP at the same structures (root mean square), by 0.2 in a cell four times as large, and by 0.2 with 60% more starts, which moved a mean of six sites by 0.1. Most hardly moved, and a few by 1 eV or more. Those starts moved HSE06's vertical levels by 0.4 eV, and formation energies in both HSE06 and r²SCAN by 0.2, apart from two sites in Si₃N₄. Where we compared them, HSE06's gaps of such cells lay from about 1.5 eV under measured ones (SiO₂ and AlN) to about 1 over (Nb₂O₅), so whether a level near an edge is in a real film's gap isn't settled.", "check_against_measurements": "In HSE06, eleven vertical levels in amorphous oxides were 0.9 eV from measured absorption, photoemission and detrapping energies (root mean square), which misses our bar of 0.6, though an absorption also has the attraction that these leave out. The error in a change was 1.2 eV, against 2.1 for predicting none. HSE06's thermodynamic levels in two silicate glasses failed against redox potentials in melts: under 80% of pairs were in order, and changes were worse than predicting none. A melt compensates each charge and these cells don't, and the errors follow the defect's charge, by about 1 eV for each unit.", "definitions": "A level is the Fermi level at which two relaxed charges are equal in energy, whatever barrier lies between them. A vertical level keeps the atoms of its first charge, and has no attraction between electron and hole. Each method's edges are its own highest filled and lowest empty levels of the same cell with nothing added. They can be tail states, and they and the film's own traps can lie on the miscoordinated atoms that a fast quench leaves. U is the level at which a charge gains an electron less that at which it loses one. It is given only at sites where every carrier is on or beside the defect, so its mean needn't be the difference of the mean levels. A carrier counts as spread if under about half of it lies in a sphere of 15 atoms' volume. So small a cell can't hold a shallow, hydrogen-like state. A state with no unpaired electron is spin-restricted. Each method has its own state of each charge, which is the lowest that it found, except that one with a spread carrier has to be 0.7 eV lower to count, and one with a carrier trapped elsewhere 0.5 eV. Charges that weren't tried can be lower, as the film itself can trap further carriers. A bond is any contact within 0.45 Å of the covalent radii's sum that no third atom bridges at over 80°. Formation energies have the Fermi level at the method's own valence edge, and exchange atoms with Cl₂ molecules and O₂ molecules. They leave out what the glass itself gained, where undoing the defect shows a gain. An atom's spin or share is that in its Voronoi cell.", "charges_tried": ["+1", "0", "−1"], "site": "4 of 6", "place_angstrom": [7.16, 3.84, 6.95], "bonds_of_the_O_that_was_there_in_r2scan": "Sn at 1.99, Sn at 2.01, Sn at 2.19 Å", "the_host_cells_atoms_by_number_of_bonds_in_r2scan": {"O": {"2": 5, "3": 63, "4": 2}, "Sn": {"5": 5, "6": 28, "7": 2}}, "structure_before_relaxing_made_from_the_r2scan_host": {"lattice_angstrom": [[11.402, 0.117, -0.238], [0.113, 10.797, -0.205], [-0.235, -0.208, 10.659]], "positions_angstrom": {"O1": [2.22, 2.74, 1.47], "O2": [10.14, 9.42, 7.21], "O3": [3.36, 10.48, 5.67], "O4": [4.82, 5.14, 2.69], "O5": [4.59, 1.64, 4.82], "O6": [10.45, 1.57, 7.45], "O7": [7.07, 0.49, 0.12], "O8": [5.17, 8.5, 3.96], "O9": [1.44, 6.41, 10.57], "O10": [8.91, 8.32, 10.08], "O11": [3.49, 7.62, 2.02], "O12": [1.9, 9.0, 4.28], "O13": [7.4, 3.14, 1.18], "O14": [3.77, 1.87, 7.65], "O15": [5.37, 4.97, 5.31], "O16": [0.15, 0.41, 1.94], "O17": [3.04, 10.52, -0.05], "O18": [6.83, 8.38, 1.45], "O19": [1.16, 1.47, 4.65], "O20": [9.75, 6.86, 6.24], "O21": [1.24, 2.93, 6.63], "O22": [5.2, -0.11, 2.29], "O23": [4.04, 1.62, 10.19], "O24": [9.22, 9.83, 1.95], "O25": [0.78, 7.86, 6.42], "O26": [7.32, 1.51, 8.49], "O27": [4.08, 4.76, 0.13], "O28": [5.25, 10.15, 8.38], "O29": [9.71, 6.1, 0.91], "O30": [0.21, 1.46, 10.11], "O31": [10.88, 10.2, 4.36], "O32": [9.63, 2.24, 1.26], "O33": [7.23, 6.4, 6.62], "O34": [8.12, 0.89, 6.21], "O35": [3.98, 7.84, 10.3], "O36": [1.44, 0.55, 8.09], "O37": [11.1, 7.4, 3.46], "O38": [4.69, 7.66, 6.62], "O39": [7.44, 8.8, 7.42], "O40": [0.36, 9.16, 9.96], "O41": [5.99, 3.77, 9.64], "O42": [0.21, 4.2, 0.44], "O43": [2.89, 9.01, 8.07], "O44": [4.55, 4.91, 7.85], "O45": [6.12, 10.11, 5.53], "O46": [9.46, 0.08, 9.95], "O47": [8.53, 8.98, 4.76], "O48": [6.99, 6.7, 4.02], "O49": [4.88, 2.65, 2.16], "O50": [3.11, 3.71, 5.02], "O51": [2.17, 5.82, 7.39], "O52": [9.02, 3.25, 9.31], "O53": [2.89, 0.24, 3.04], "O54": [7.54, 0.88, 3.23], "O55": [1.36, 5.55, 2.45], "O56": [0.16, 5.04, 5.16], "O57": [2.07, 3.61, 9.36], "O58": [10.77, 6.77, 8.64], "O59": [11.27, 3.57, 2.83], "O60": [9.79, 1.86, 4.08], "O61": [2.92, 6.83, 4.86], "O62": [10.98, 4.37, 7.98], "O63": [6.67, 5.95, 1.2], "O64": [8.96, 4.8, 3.41], "O65": [6.96, 3.39, 4.07], "O66": [8.33, 5.88, 9.1], "O67": [6.23, 6.97, 9.26], "O68": [9.41, 3.76, 5.83], "O69": [1.0, 8.77, 1.81], "Sn70": [8.86, 0.12, 4.51], "Sn71": [2.14, 4.84, 0.61], "Sn72": [2.79, 1.8, 5.85], "Sn73": [1.85, 7.33, 3.16], "Sn74": [6.54, 5.22, 8.24], "Sn75": [3.58, 5.39, 6.1], "Sn76": [9.15, 7.83, 8.05], "Sn77": [2.14, 8.26, 10.86], "Sn78": [5.74, 4.19, 1.05], "Sn79": [10.49, 8.4, 5.16], "Sn80": [8.48, 2.84, 2.86], "Sn81": [4.77, 8.16, 8.59], "Sn82": [5.46, 7.08, 2.52], "Sn83": [7.95, 7.13, 0.25], "Sn84": [10.74, 5.54, 2.77], "Sn85": [0.23, 2.34, 1.35], "Sn86": [2.69, 8.52, 6.11], "Sn87": [0.23, 5.89, 7.07], "Sn88": [6.62, 8.07, 5.49], "Sn89": [11.21, 3.16, 4.88], "Sn90": [10.58, 9.77, 0.51], "Sn91": [3.67, 1.19, 1.41], "Sn92": [4.03, 3.37, 9.06], "Sn93": [10.11, 5.09, 9.69], "Sn94": [1.11, 10.56, 3.38], "Sn95": [3.26, 0.17, 8.91], "Sn96": [7.62, 4.99, 5.15], "Sn97": [8.7, 2.59, 7.31], "Sn98": [7.24, 10.33, 1.57], "Sn99": [11.01, -0.07, 8.61], "Sn100": [0.64, 2.56, 8.49], "Sn101": [4.91, 3.5, 4.0], "Sn102": [6.89, 10.73, 7.26], "Sn103": [8.13, 1.72, 10.36], "Sn104": [4.68, 10.48, 4.02], "Cl105": [7.16, 3.84, 6.95]}}, "gap_in_hse06_ev": 2.2, "gap_in_r2scan_ev": 1.12, "levels": [{"charges": "+1/0", "above_valence_edge_in_hse06_ev": null, "below_conduction_edge_in_hse06_ev": null, "notes_on_hse06": ["Here there is no value, as a carrier is spread over the cell at charge 0."]}, {"charges": "0/−1", "above_valence_edge_in_hse06_ev": null, "below_conduction_edge_in_hse06_ev": null, "notes_on_hse06": ["Here there is no value, as a carrier is spread over the cell at charge 0 and −1."]}], "states_in_hse06": [{"charge": "+1", "unpaired_electrons": 0, "lowest_of_the_charges_tried_at_fermi_levels": "throughout the gap", "formation_energy_in_hse06_ev": -0.43, "formation_energy_in_r2scan_ev": 0.51, "correction_included_in_hse06_ev": 0.19, "bonds_of_the_added_Cl": "Sn at 2.49 Å", "other_minima": [{"uncorrected_energy_over_this_in_hse06_ev": 0.21, "unpaired_electrons": 0}], "unpaired_electrons_tried_in_either_method": [0], "starts": {"HSE06": 2, "r²SCAN": 8}, "largest_force_ev_per_angstrom": 0.008, "relaxed_positions_of_atoms_that_moved_over_0.15_angstrom": {"O5": [4.4, 1.61, 4.56], "O7": [7.09, 0.52, 0.3], "O14": [3.35, 1.87, 7.77], "O19": [1.31, 1.46, 4.47], "O22": [5.35, -0.05, 2.39], "O24": [9.25, 9.62, 1.93], "O26": [7.59, 1.27, 8.68], "O32": [9.67, 2.25, 1.41], "O33": [7.08, 6.48, 6.54], "O38": [4.51, 7.59, 6.66], "O46": [9.54, 0.08, 10.1], "O48": [7.04, 6.83, 3.94], "O51": [2.11, 5.68, 7.38], "O53": [2.95, 0.03, 2.91], "O54": [7.84, 0.91, 3.26], "O56": [-0.06, 4.95, 5.27], "O60": [9.71, 2.23, 4.55], "O62": [10.88, 4.28, 7.9], "O64": [8.97, 4.82, 3.56], "O68": [7.96, 4.19, 6.84], "Sn70": [9.0, 0.25, 4.7], "Sn88": [6.73, 8.2, 5.43], "Sn89": [11.5, 3.14, 4.7], "Sn96": [7.43, 5.16, 5.01], "Sn97": [8.69, 2.49, 7.52], "Sn98": [7.35, 10.3, 1.68], "Sn102": [6.74, 10.83, 7.26], "Sn103": [8.18, 1.68, 10.54], "Cl105": [5.8, 2.31, 6.88]}}, {"charge": "0", "unpaired_electrons": 1, "carriers": "some spread over the cell", "bonds_of_the_added_Cl": "Sn at 2.49 Å", "atoms_with_most_spin": [{"atom": "Sn74", "spin": 0.03, "from_the_added_atom_angstrom": 3.3, "bonds": "O at 2.05, O at 2.06, O at 2.07, O at 2.11, O at 2.11, O at 2.18 Å"}], "other_minima": [{"uncorrected_energy_over_this_in_hse06_ev": 0.24, "unpaired_electrons": 1}], "unpaired_electrons_tried_in_either_method": [1], "starts": {"HSE06": 3, "r²SCAN": 12}, "largest_force_ev_per_angstrom": 0.047, "relaxed_positions_of_atoms_that_moved_over_0.15_angstrom": {"O5": [4.39, 1.61, 4.55], "O7": [7.09, 0.52, 0.29], "O14": [3.33, 1.87, 7.78], "O19": [1.31, 1.46, 4.46], "O21": [1.22, 2.79, 6.56], "O22": [5.33, -0.05, 2.38], "O24": [9.25, 9.64, 1.94], "O26": [7.58, 1.29, 8.67], "O32": [9.66, 2.24, 1.41], "O33": [7.08, 6.49, 6.54], "O36": [1.33, 0.44, 8.11], "O38": [4.51, 7.59, 6.67], "O46": [9.53, 0.08, 10.09], "O48": [7.03, 6.83, 3.93], "O51": [2.1, 5.67, 7.38], "O53": [2.94, 0.03, 2.91], "O54": [7.82, 0.91, 3.26], "O56": [-0.06, 4.95, 5.26], "O60": [9.7, 2.22, 4.55], "O62": [10.87, 4.27, 7.9], "O64": [8.97, 4.81, 3.56], "O68": [7.95, 4.19, 6.83], "Sn70": [8.99, 0.24, 4.69], "Sn88": [6.72, 8.21, 5.42], "Sn89": [11.49, 3.14, 4.69], "Sn96": [7.43, 5.16, 5.01], "Sn97": [8.7, 2.49, 7.51], "Sn98": [7.34, 10.3, 1.69], "Sn102": [6.74, 10.84, 7.25], "Sn103": [8.18, 1.68, 10.53], "Cl105": [5.78, 2.31, 6.87]}}, {"charge": "−1", "unpaired_electrons": 0, "carriers": "some spread over the cell", "bonds_of_the_added_Cl": "Sn at 2.50 Å", "other_minima": [{"uncorrected_energy_over_this_in_hse06_ev": 0.28, "unpaired_electrons": 0}], "unpaired_electrons_tried_in_either_method": [0, 2], "starts": {"HSE06": 2, "r²SCAN": 19}, "largest_force_ev_per_angstrom": 0.036, "relaxed_positions_of_atoms_that_moved_over_0.15_angstrom": {"O5": [4.38, 1.62, 4.53], "O7": [7.09, 0.51, 0.28], "O14": [3.33, 1.88, 7.77], "O19": [1.3, 1.45, 4.47], "O21": [1.21, 2.8, 6.56], "O24": [9.25, 9.68, 1.95], "O26": [7.57, 1.31, 8.66], "O32": [9.66, 2.23, 1.41], "O33": [7.09, 6.48, 6.55], "O36": [1.33, 0.43, 8.1], "O46": [9.54, 0.08, 10.08], "O48": [6.99, 6.83, 3.94], "O51": [2.1, 5.67, 7.38], "O53": [2.92, 0.03, 2.9], "O54": [7.78, 0.92, 3.26], "O56": [-0.06, 4.94, 5.25], "O60": [9.69, 2.21, 4.54], "O62": [10.88, 4.27, 7.89], "O68": [7.95, 4.19, 6.83], "Sn70": [8.97, 0.22, 4.67], "Sn89": [11.48, 3.13, 4.69], "Sn96": [7.44, 5.17, 5.01], "Sn97": [8.72, 2.49, 7.51], "Sn102": [6.74, 10.84, 7.24], "Sn103": [8.18, 1.68, 10.52], "Cl105": [5.77, 2.31, 6.85]}}]}